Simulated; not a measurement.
{"formula": "HoB12", "space_group": "Fm-3m", "property": "surface energy and work function", "of": {"face": "(1 1 0)", "termination": "half a plane of HoB2, with 5 B at 0.89 Å beneath it as cut"}, "method": {"name": "r²SCAN on a slab", "program": "our DFT code", "known_error": "In our r²SCAN tests, work functions were 0.2 eV too low on average and up to 0.7 (37 faces of 16 crystals), and five elements' mean surface energies within 21% of measurement; compounds' are untested."}, "notes": ["The surface stress is rough: in our test on one face of a metal, it went from 0.8 to 1.9 N/m with the mesh and the thickness.", "The cut leaves half of one plane on each side, and a face that ends in a whole plane can have very different values.", "The slab is bare and stoichiometric. A learned potential (PET-OMat) chose its cut and starting positions, from which r²SCAN relaxed it. A reconstruction may have been missed, and no other thickness was tried.", "The remaining notes are on the crystal's structure and ground state.", "Ho is calculated as trivalent, with its 4f electrons held in the core, so their moment and levels are left out. Its PAW file is pslibrary's, regenerated with an added f projector that was set by agreement with VASP."], "caution": "Some of these results are doubtful; see the notes after them.", "structure": {"cell": {"a": 7.475}, "sites": [["Ho", "4a", 0, 0, 0], ["B", "48i", 0.5, 0.169, 0.169]], "relaxed_in": "r²SCAN", "starting_structure": "a calculated one from the Materials Project", "slab": {"atoms": 104, "thickness_A": 10.6, "surface_cell": {"a": 5.29, "b": 14.95, "gamma": 90.0}}}, "values": {"surface_energy_J_per_m2": 2.68, "work_function_eV": 3.64, "tensile_surface_stress_averaged_over_directions_N_per_m": 3.3, "outer_atoms_move_out_from_slab_middle_A": {"Ho": -0.11, "B": -0.05}}, "measured": ["Measured on HoB12 (phase not stated): work function 4.43 eV (compact sample, effective value at 1900 K, thermionic emission)."], "ground_state": {"method": "r²SCAN", "program": "our DFT code", "energy_above_hull_meV_per_atom": 0, "magnetic_order_without_4f_moments": "none"}, "notes_on_the_results": {"notes": ["Relaxing forms new B–B bonds of 1.69 Å in place of severed ones.", "It moves B atoms by up to 1.6 Å, so the values are of a face that has rearranged, and may no longer end as it was cut.", "The final run, on a finer mesh than the relaxation's, leaves forces of up to 0.10 eV/Å, so the moves are rough.", "The cut breaks 35.4 Ho–B (2.78 Å) and 25.3 B–B (1.71 to 1.79 Å) bonds per nm², for the two new faces together.", "Another cut of this face gives 3.0 J/m², as the mean of its two sides."]}, "run_times": {"this_property": ["The learned potential PET-OMat, first guess at the structure, which DFT may not use (13 atoms): 9 s on 4 vCPUs (AMD EPYC).", "The learned potential PET-OMat, screening and relaxations of candidate slabs, 3 runs (at most 112 atoms): from 92 s (1 face) to 5.0 min (7 faces) on 16 vCPUs (AMD EPYC), summing to 8.6 min.", "Our DFT code, r²SCAN relaxation in a fixed cell, 4 runs (cell with vacuum): from 16 s (39 atoms, 49 k-points, 6 steps) to 70 s (104 atoms, 21 k-points, 8 steps) on 16 vCPUs (AMD EPYC), summing to 3.3 min.", "Our DFT code, r²SCAN single point, 6 runs: from 13 s (39 atoms, 121 k-points, cell with vacuum) to 80 s (104 atoms, 44 k-points, cell with vacuum) on 16 vCPUs (AMD EPYC), summing to 5.0 min.", "Our DFT code, r²SCAN single point, 2 runs (13 atoms): 43 s (1,936 k-points) and 86 s (2,200 k-points) on 4 vCPUs (AMD EPYC).", "Together these used 4.7 vCPU-hours.", "These runs were for 4 cuts of its faces together."]}}